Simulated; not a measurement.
{"property": "how strain changes a point defect's energies", "host": "C11b MoSi2", "formula": "MoSi2", "defect": "W on a site of Mo", "symbol": "W_Mo", "method": "Plane-wave PAW DFT, in a supercell of 108 sites with 6×6×4 k-points, Methfessel–Paxton smearing of 0.2 eV and the defect's own symmetry, at 0 K and without vibrations, dispersion or spin–orbit coupling. It started on that site and was rattled and relaxed, and no other site was searched. PBEsol relaxed the atoms to 0.005 eV/Å without strain, and to 0.01 at each strain of the series. r²SCAN and RPBE each moved the atoms again, without strain. Each method has its own lattice and elastic constants, and its cutoff's middle is 390 eV in PBEsol, 450 eV in r²SCAN and 390 eV in RPBE. Each relaxed cell was searched for lower electronic states of that symmetry. A strained one starts from the unstrained structure and magnetic order, so another form may come lower under strain. Dipoles come from the stress less the perfect supercell's, averaged over the defect's own symmetry.", "known_error": "On about 4×4×4 k-points the main method (PBEsol, or RPBE in Fe, Co and Ni) missed 63 measured volumes of solutes and vacancies in elemental metals by just over 25% of their mean size on average, with every clear sign right, which narrowly fails a mark that was set beforehand. It was worst in iron and for both vacancies that were checked, whose contractions came out about twice the measured ones. No compound was checked. The series' departures from straight lines depend on the k-mesh, and are unsure.", "definitions": "Strain and stress are positive in tension. The conventional cell's a lies along x and its b in the plane of x and y, and tensors are listed as xx, yy, zz, yz, xz and xy. The elastic dipole is minus the formation energy's slope in the strain, with the atoms' chemical potentials fixed. The relaxation volume is that energy's slope in the pressure, where 1 Å³ is 6.24 meV/GPa. It's the crystal's change of volume at a fixed number of sites. An atom's listed neighbours are only its nearest, and may leave out bonds that are over about a tenth longer. Under biaxial strain the crystal is a film on the named plane with a free face, and under uniaxial stress a bar along the named direction with free sides, both by linear elasticity.", "notes": ["In this host the slopes under biaxial strain or uniaxial stress may depend on the k-mesh. In three of eight repeats on a finer k-mesh in non-cubic metals, a single defect's slope under biaxial strain or uniaxial stress moved by 12 to 17%, while its volume held."], "host_crystal": {"space_group": "I4/mmm", "a_b_c_Å": {"PBEsol": [3.19, 3.19, 7.82], "r²SCAN": [3.202, 3.202, 7.818], "RPBE": [3.231, 3.231, 7.904]}, "volume_per_atom_Å3": {"PBEsol": 13.27, "r²SCAN": 13.36, "RPBE": 13.75}, "bulk_modulus_GPa": {"PBEsol": 219, "r²SCAN": 218, "RPBE": 198}, "elastic_constants_in_PBEsol_GPa": {"C11": 416, "C12": 121, "C13": 95, "C33": 523, "C44": 206, "C66": 201}}, "structure_in_PBEsol": {"point_group_within_0.04_Å": "4/mmm", "in_words": "One W has 10 Si at 2.60 to 2.62 Å, and lies on a site of Mo, which in the perfect crystal has 10 neighbours at a mean 2.60 Å.", "nearest_atoms_Å": ["W 0.00 0.00 0.00", "Si 1.60 -1.60 -1.29", "Si 1.60 -1.60 1.29", "Si -1.60 1.60 -1.29", "Si -1.60 1.60 1.29", "Si -1.60 -1.60 -1.29", "Si -1.60 -1.60 1.29", "Si 1.60 1.60 -1.29", "Si 1.60 1.60 1.29", "Si 0.00 0.00 2.62", "Si 0.00 0.00 -2.62"]}, "Bader_charges_and_volumes_in_PBEsol": "W -0.04 e and 15.6 Å³; the perfect host's Mo +0.04 e and 14.7 Å³; the perfect host's Si -0.02 e and 12.6 Å³", "elastic_dipole_eV": {"PBEsol": [0.5, 0.5, 0.1, 0.0, 0.0, 0.0], "r²SCAN": [0.4, 0.4, -0.1, 0.0, 0.0, 0.0], "RPBE": [0.5, 0.5, 0.1, 0.0, 0.0, 0.0]}, "relaxation_volume_Å3": {"PBEsol": 0.3, "r²SCAN": 0.2, "RPBE": 0.3}, "slopes_of_the_formation_energy": {"meV_per_%_of_biaxial_strain": {"(0 0 1)": {"PBEsol": -10, "r²SCAN": -8, "RPBE": -9}}, "meV_per_%_of_strain_under_uniaxial_stress": {"[1 0 0]": {"PBEsol": -4, "r²SCAN": -3, "RPBE": -4}}}, "agreement_of_the_methods": "Each of the defect's volumes and slopes has 3 methods. Of the 1 that aren't close to zero, they agree on every sign, and their range is a median 17% of the largest size.", "series_in_PBEsol": {"hydrostatic_pressure": {"volume_change_%": [-1.5, 0.0, 1.5], "pressure_GPa": [3.39, 0.0, -3.16], "defect": {"change_in_formation_energy_meV": [6, 0, -5], "mean_distance_from_W_to_its_10_nearest_Si_Å": [2.594, 2.607, 2.619]}}, "biaxial_strain_on_(0 0 1)": {"strain_%": [-2.0, -1.0, 0.0, 1.0, 2.0], "stress_GPa": [-10.84, -5.22, 0.0, 4.82, 9.27], "volume_change_per_unit_strain": 1.64, "defect": {"change_in_formation_energy_meV": [24, 11, 0, -9, -16], "mean_distance_from_W_to_its_10_nearest_Si_Å": [2.584, 2.595, 2.607, 2.618, 2.63]}}, "uniaxial_stress_along_[1 0 0]": {"strain_%": [-1.0, 0.0, 1.0], "stress_GPa": [-3.78, 0.0, 3.65], "volume_change_per_unit_strain": 0.61, "defect": {"change_in_formation_energy_meV": [4, 0, -3], "mean_distance_from_W_to_its_10_nearest_Si_Å": [2.602, 2.607, 2.611]}}}, "run_times": ["PBEsol relaxation, in the DFT code (108 atoms): 21 s on 32 vCPUs (AMD EPYC).", "PBEsol relaxation and search for lower states of the perfect supercell, in the DFT code (108 atoms): 67 s on 32 vCPUs (AMD EPYC).", "PBEsol relaxation and search for lower states, in the DFT code (108 atoms): 224 s on 32 vCPUs (AMD EPYC).", "PBEsol relaxations and searches for lower states under strain of the perfect supercell, in the DFT code, 3 runs (108 atoms): 133 to 243 s each on 32 vCPUs (AMD EPYC).", "PBEsol relaxations and searches for lower states under strain, in the DFT code, 3 runs (108 atoms): 373 to 691 s each on 32 vCPUs (AMD EPYC, Intel Xeon).", "r²SCAN relaxation and search for lower states of the perfect supercell, in the DFT code (108 atoms): 162 s on 32 vCPUs (AMD EPYC).", "r²SCAN relaxation and search for lower states, in the DFT code (108 atoms): 458 s on 32 vCPUs (AMD EPYC).", "RPBE relaxation and search for lower states of the perfect supercell, in the DFT code (108 atoms): 75 s on 32 vCPUs (AMD EPYC).", "RPBE relaxation and search for lower states, in the DFT code (108 atoms): 197 s on 32 vCPUs (AMD EPYC)."]}